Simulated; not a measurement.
{"formula": "Sr3SnH2", "space_group": "Cmcm", "property": "relaxed structure and formation energy", "method": {"name": "r²SCAN+rVV10", "program": "dft"}, "notes": ["A learned potential took the relaxation's first steps, and DFT finished it. No distortion of lower symmetry was looked for, except any that an order of spins or orbitals brings, so the crystal may be unstable against one.", "The values with spin–orbit coupling rest on a further run, with no atom moved. All the others leave it out.", "The hull is built from a list of measured and predicted phases of these elements, in the same method. Most of those were relaxed by a learned potential and then loosely by DFT, which in a few left the potential's cell as it was.", "The formation energy leaves out zero-point energy, which matters with so much hydrogen.", "A label such as Sr1 counts that element's sites, in the structure's order.", "The formation energy is relative to fcc Sr (ferromagnetic in r²SCAN+rVV10, unlike the real metal; the moments lower that metal by about 8 meV per Sr atom), grey Sn and H₂ molecules.", "Our list of phases has no other structure of this formula, so none was compared."], "caution": "Some of these results are doubtful; see the notes after them.", "structure": {"cell": {"a": 9.467, "b": 12.247, "c": 5.518}, "sites": [["Sr", "4c", 0, 0.1105, 0.25], ["Sr", "8g", 0.2014, 0.3861, 0.25], ["Sn", "4c", 0, 0.6967, 0.25], ["H", "8e", 0.1527, 0, 0]], "relaxed_in": "r²SCAN+rVV10", "before_relaxation": {"source": "a calculated one, made by putting other elements into a structure from the Materials Project or the Crystallography Open Database and relaxing it with the learned potential PET-OMat", "space_group": "Cmcm", "cell": {"a": 9.533, "b": 12.26, "c": 5.591}, "sites": [["Sr", "4c", 0, 0.1095, 0.25], ["Sr", "8g", 0.2011, 0.3857, 0.25], ["Sn", "4c", 0, 0.6977, 0.25], ["H", "8e", 0.1534, 0, 0]]}}, "values": {"formation_energy_eV_per_atom": -0.725, "energy_above_hull_meV_per_atom": 3, "cohesive_energy_eV_per_atom": 3.05, "band_gap_eV": 0.42, "gap_is_direct": true, "least_direct_gap_eV": 0.42, "density_g_per_cm3": 3.98, "volume_Å3_per_atom": 26.66, "magnetic_order": "none", "formation_energy_with_spin_orbit_eV_per_atom": -0.726, "band_gap_with_spin_orbit_eV": 0.39, "least_direct_gap_with_spin_orbit_eV": 0.39, "dimensions_of_bonding": 3, "is_polar": false, "nearest_neighbours_Å": {"Sr–H": 2.4, "Sr–Sn": 3.5}, "neighbours": {"Sr1": "4 H at 2.41 Å and 2 Sn at 3.63 Å (Sn–Sr–Sn 99°) [SrH₄, all to one side, with angles of 70, 74 and 112°]", "Sr2": "2 H at 2.40 Å (70° apart) and 3 Sn (2 at 3.50 and 1 at 3.66 Å) [1 more Sn at 4.26 Å]", "Sn": "8 Sr (4 at 3.50, 2 at 3.63 and 2 at 3.66 Å) [2 more Sr at 4.26 Å]", "H": "4 Sr (2 at 2.40 and 2 at 2.41 Å) [HSr₄ tetrahedron]"}, "shortest_distances_of_other_pairs_Å": {"Sr–Sr": 3.81}, "lowest_mixture_of_other_formulas": [{"formula": "SrH2", "space_group": "Pnma", "share_of_atoms": 0.5, "formation_energy_eV_per_atom": -0.687, "structure_is_from": "the Materials Project"}, {"formula": "Sr2Sn", "space_group": "Pnma", "share_of_atoms": 0.5, "formation_energy_eV_per_atom": -0.77, "structure_is_from": "the Materials Project"}], "energy_above_that_mixture_meV_per_atom": 3}, "notes_on_the_results": {"notes": ["With a gap as narrow as this crystal's, r²SCAN+rVV10 can put the wrong valley lowest, as it does in Ge.", "Through its 4 H, Sr1 shares edges with 4 Sr, and corners with 4 Sr (Sr–H–Sr 110°). Through its 2 H, Sr2 shares an edge with 1 Sr, and corners with 4 Sr (Sr–H–Sr 110°). That count leaves out Sn.", "The relaxed crystal is itself among the listed phases, one built by analogy with a form of Ca₃SnH₂.", "No moments survive from a start with parallel spins.", "The band gap is direct, at Γ.", "In r²SCAN+rVV10, a gap as narrow as this crystal's is often half the real one, or less."], "on_the_method": {"known_error": "On compounds with a large volume per atom in our tests, it missed measured formation enthalpies by 0.06 eV per atom and volumes by 1.7% on average. Its competing phases and elements may have used any of our builds. Put on one zero, their energies agreed within 0.13 meV per atom in nine of ten, but about one magnetic run in fifty ended in another state."}}, "run_times": {"relaxation_and_ground_state": ["The learned potential PET-MAD, first guess at the structure, which DFT may not use (12 atoms): 11 s on 4 vCPUs (AMD EPYC).", "r²SCAN+rVV10 single point, 3 runs (12 atoms): from 15 s (48 k-points) to 21 s (120 k-points) on 4 vCPUs (Intel Xeon), summing to 57 s.", "r²SCAN+rVV10 relaxation (12 atoms, 54 k-points, 5 steps): 11 s on 16 vCPUs (Intel Xeon).", "r²SCAN+rVV10 single point with band energies (12 atoms, 80 k-points, bands at 86 k-points): 19 s on 16 vCPUs (Intel Xeon).", "r²SCAN+rVV10 single point with band energies (12 atoms, 80 k-points, bands at 4 k-points): 16 s on 4 vCPUs (Intel Xeon).", "r²SCAN+rVV10+SOC single point with band energies (12 atoms, 48 k-points, bands at 11 k-points): 11 s on 16 vCPUs (Intel Xeon).", "Together these used 17 vCPU-minutes."]}}